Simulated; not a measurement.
{"material": "amorphous Sn₄₄In₂₁Ga₁₈Al₁₇ oxide", "nominal_atomic_percent": {"Al": 6.25, "Ga": 6.62, "In": 7.72, "O": 63.24, "Sn": 16.18}, "how_its_cells_were_made": "The learned potential PET-MAD-S 1.6 cooled 6 melts of about 99 atoms (starting temperature 3100 to 3900 K) at 69 to 87 K/ps, with its pressure corrected to DFT's, to 45% of their starting temperature, and then to 300 K in a few ps. VASP, in r²SCAN+rVV10 without spin, then relaxed each glass's atoms and volume at 0 K. Springs kept the hot anions from pairing. So fast a quench leaves more disorder than a real glass has, and the composition may really crystallise or unmix.", "cell": "Number 5 of 6. One cell's values scatter about the glass's.", "atoms_in_the_cell": {"Al": 6, "Ga": 7, "In": 7, "O": 62, "Sn": 16}, "structure": {"method": "A learned potential's quench, last relaxed in r²SCAN+rVV10 by our DFT code.", "cubic_cell_side_angstrom": 10.567, "positions_angstrom": {"Al": [[7.48, 2.76, 3.47], [1.01, 2.42, 0.14], [2.0, 2.07, 8.02], [1.06, 5.04, 9.44], [8.3, 0.68, 5.48], [0.12, 3.89, 3.67]], "Ga": [[0.77, 9.1, 2.08], [8.17, 6.93, 1.17], [3.43, 10.48, 0.54], [0.94, 4.86, 6.68], [9.12, 9.6, 10.12], [5.9, 5.25, 5.09], [8.68, 3.93, 5.95]], "In": [[9.62, 2.12, 8.35], [3.18, 3.2, 3.59], [1.69, 7.53, 4.68], [5.18, 1.97, 5.84], [6.67, 0.75, 9.15], [5.55, 8.04, 9.88], [5.62, 4.88, 1.55]], "O": [[2.29, 5.97, 5.89], [4.51, 7.86, 6.67], [2.46, 1.52, 0.75], [1.2, 2.54, 4.2], [10.28, 0.21, 6.19], [0.01, 5.85, 8.12], [5.79, 9.52, 8.34], [10.21, 4.7, 5.26], [4.33, 0.39, 2.41], [6.29, 6.9, 1.03], [1.83, 8.27, 7.46], [7.39, 3.88, 2.04], [10.39, 3.76, 9.79], [3.54, 8.19, 3.66], [7.21, 9.78, 0.16], [0.86, 1.48, 9.22], [7.57, 1.33, 2.12], [8.8, 10.29, 3.98], [0.17, 9.19, 9.12], [7.8, 2.8, 9.65], [8.12, 4.72, 7.59], [10.23, 8.04, 5.3], [7.35, 4.14, 4.74], [2.32, 4.91, 8.21], [10.3, 4.63, 2.01], [1.12, 6.53, 10.45], [7.02, 7.03, 5.44], [2.37, 0.78, 6.94], [4.95, 10.36, 6.0], [1.81, 4.8, 3.42], [7.63, 9.63, 5.97], [5.32, 5.11, 7.03], [6.86, 1.52, 4.65], [1.0, 7.4, 2.71], [3.51, 2.51, 8.7], [9.28, 2.58, 3.65], [4.66, 3.75, 4.92], [3.42, 1.34, 4.6], [9.82, 9.81, 1.28], [8.71, 8.01, 7.57], [3.19, 9.86, 9.22], [3.66, 6.19, 1.48], [5.51, 5.93, 3.43], [8.68, 7.32, 2.82], [6.67, 6.83, 8.58], [2.09, 9.16, 0.83], [4.38, 3.28, 1.9], [8.91, 7.76, 10.29], [6.13, 9.1, 3.28], [8.68, 0.26, 8.77], [4.72, 9.02, 0.92], [0.82, 3.05, 7.11], [8.24, 5.43, 10.53], [5.14, 1.07, 0.07], [2.36, 9.52, 5.26], [2.03, 4.03, 0.27], [8.65, 2.17, 6.5], [0.84, 0.03, 3.21], [6.06, 2.21, 7.7], [3.68, 7.17, 9.23], [10.1, 2.05, 1.05], [5.29, 4.29, 10.06]], "Sn": [[3.9, 2.82, 0.01], [3.64, 6.18, 7.45], [6.61, 8.23, 7.01], [10.41, 8.98, 7.12], [8.91, 3.7, 0.71], [4.18, 10.02, 4.17], [1.4, 0.78, 5.11], [1.92, 8.25, 9.59], [8.73, 6.39, 8.75], [6.17, 10.54, 1.69], [6.44, 4.0, 8.47], [1.69, 5.72, 1.68], [4.88, 7.54, 2.42], [3.48, 9.63, 7.23], [9.57, 0.83, 2.53], [8.29, 8.34, 4.41]]}}, "density": {"method": "The volume that VASP's r²SCAN+rVV10 gave after the learned potential's quench.", "known_error": "It was 4% from the measured density (root mean square) in 45 oxide glasses and dense films.", "g_per_cm3": 6.11}, "thermal_conductivity": {"method": "Calculated by the harmonic theory of Allen and Feldman, in r²SCAN+rVV10 without spin, by our plane-wave PAW DFT code. That relaxed the cell's atoms again at its volume, to 0.003 eV/Å, and found its force constants by perturbation theory, at 500 eV and Γ. They were interpolated to 4×4×4 wavevectors, with the long-ranged forces of the Born charges. A mode's diffusivity sums its couplings to the others by the heat flux, and we gave that sum's delta function a Gaussian's standard deviation of 1.2 meV, which is four spacings of the lower half of the modes. The modes have Bose–Einstein statistics, and the structure is frozen at every temperature. Anharmonicity, the long free paths of sound waves, any electrons' heat and a film's interfaces are left out.", "known_error": "It usually reads low, and it failed its check on films. For about 55 bulk oxide glasses at room temperature, it gave a median 0.8 of the measured value, and 0.65 to 1.1 for eight in ten. About a quarter of those were measured as diffusivities, which we multiplied by our own heat capacities. For 19 oxide and nitride films the median was 0.8 too, but that range was 0.5 to 1.6, and it predicted the changes between one laboratory's films no better than assuming none. In–Zn and In–Ga–Zn oxides read 0.45 to 0.75, and no oxide of Hf or Zr could be checked. Other temperatures are nearly unchecked, and the cold values can be much lower still, as Si₃N₄'s was at 100 K.", "at_300_k_w_per_m_k": 0.824, "along_x_y_and_z_at_300_k_w_per_m_k": [0.802, 0.785, 0.884], "by_temperature_w_per_m_k": {"100 K": 0.42, "150 K": 0.576, "200 K": 0.687, "250 K": 0.767, "300 K": 0.824, "400 K": 0.895, "500 K": 0.934, "600 K": 0.958}}, "dielectric_response": {"method": "Perturbation theory in r²SCAN+rVV10 by our DFT code, on a shifted 2×2×2 mesh, with the ions' part from the harmonic modes at Γ. One soft mode can dominate that part in a cell.", "known_error": "These weren't themselves checked against measurements. In 356 oxide cells both constants were a median 2% above those of a method in VASP, whose static constant erred by about 25% against measured oxides. That one was 1.6 to 1.8 times too high for five of nine films with much La or Zr, and only 0.4 to 0.6 of the four highest measured constants, those of Nb₂O₅, SrTa₂O₆, LaLuO₃ and a bismuth borate.", "electronic_dielectric_constant": 4.02, "static_dielectric_constant": 13.6, "mean_born_charges_e": {"Al": 2.94, "Ga": 3.11, "In": 3.32, "O": -2.05, "Sn": 4.04}}, "run_times": ["r²SCAN+rVV10 relaxation, perturbation theory with a field and Allen–Feldman sums in our DFT code (98 atoms): 528 s on 16 vCPUs (AMD EPYC)."]}